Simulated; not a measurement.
{"formula": "ZnGaON", "space_group": "Pca2_1", "property": "point defect", "of": {"defect": "interstitial H"}, "method": {"name": "r²SCAN supercell at one k-point, searched from several starting structures in PBEsol, corrected for its size, and set against HSE06's band edges", "program": "VASP 6.6.1, with our DFT code for the band edges and the permittivity, and pydefect 0.10.1 for the correction", "known_error": "Hydrogen's levels were 0.07 eV from measured ones on average in eight semiconductors; formation energies were 0.5 eV off for Schottky and Frenkel pairs, nearly all in halides, and a like calculation of neutral oxygen vacancies was 0.8 eV off."}, "notes": ["Charges from +1 to −1 were calculated, in a supercell of 64 atoms whose images lie 10.0 Å apart. There, at one mean-value k-point, away from Γ, VASP relaxed eleven defect structures with PBEsol, and then, with r²SCAN, the best at each charge that the defect held. A relaxation stops, often at its first step in the second functional, once it is predicted to gain under 4 meV more in the first or 8 meV in the second, and that gain is counted. One that runs out of steps may have up to 50 meV left. The size correction (after Kumagai and Oba) uses a static permittivity of 9.0 to 10.6 by axis.", "Only its likeliest places were calculated, so a lower one may have been missed. Only the nearest neighbours are listed, so longer bonds may be left out. HSE06 often makes so wide a gap too narrow, by a few tenths of an eV or, in the widest, by over 2 eV, so levels may lie further from one edge or both than is given, and one just inside the true gap may be missed. The edges' error also passes into the formation energies of charged states, and of those with a shallow or localised carrier.", "The remaining notes are on the crystal's structure and ground state.", "The gap of an oxide of Zn, Cd, In or tetravalent Sn in r²SCAN is often half the real one."], "values": {"host_band_gap_eV": 2.68, "stable_charges": [1, 0], "transition_levels": [{"charges": "+1/0", "above_valence_band_eV": 2.65, "below_conduction_band_eV": 0.03, "kind": "shallow donor"}], "formation_energy_with_fermi_level_at_valence_band_top_eV": {"+1": -0.26, "0": 2.39, "-1": 5.17}, "formation_energy_with_fermi_level_in_mid_gap_eV": 1.08, "growth_for_these_energies": {"favours_the_defect": "most", "chemical_potentials_from_elements_at_0_K_eV": {"H": -0.71}, "in_equilibrium_with": ["H₂ gas at 1000 K and 1 bar"]}}, "structure": {"cell": {"a": 5.561, "b": 6.41, "c": 5.206}, "sites": [["Zn", "4a", 0.0792, 0.1336, 0], ["Ga", "4a", 0.0876, 0.6168, 0.0008], ["O", "4a", 0.0735, 0.1325, 0.3904], ["N", "4a", 0.0905, 0.6184, 0.3694]], "relaxed_in": "r²SCAN", "starting_structure": "a calculated one from the Open Quantum Materials Database"}, "ground_state": {"method": "r²SCAN", "program": "our DFT code", "energy_above_hull_meV_per_atom": 10, "magnetic_order": "none"}, "notes_on_the_results": {"notes": ["Aligned by the mean electrostatic potential, HSE06's valence-band top lies 0.64 eV below r²SCAN's, and its conduction-band bottom 0.32 eV above r²SCAN's, whose gap is 1.72 eV with the supercell's settings. Unless it is said below, a deep level stays put while those edges move, so its depth changes by that edge's shift.", "The level (+1/0) is shallow: no deeper state of its electron was found by a search that began in PBEsol, and a hydrogen-like model with a calculated band mass of 0.2 free-electron masses binds it by roughly 0.029 eV. No negative state was found to be stable in the gap (though the crossing (+1/−1) lies only 0.04 eV inside the conduction band).", "At a charge of +1, it has 1 N at 1.03 Å.", "At a charge of −1 it or the atoms near it can rearrange, but the best such structure that was found misses being stable by 0.11 eV where it comes nearest: it has 2 Zn at 1.69 to 1.83 Å.", "H₂ is taken as no richer than at 1000 K and 1 bar, and all else is at 0 K. Steam and hydrogen's other gaseous compounds are counted only as solids at 0 K, so in a crystal that hydrogen reduces easily the true formation energy is higher. With the Fermi level less than 0.26 eV above the valence-band top its energy is below zero, so it would form until it had pushed the Fermi level back.", "The remaining notes are on the crystal's structure and ground state.", "The crystal lies 10 meV per atom above another structure of this formula, one from our own calculations in space group P3m1."]}, "run_times": {"this_property": ["Our DFT code, r²SCAN single point (16 atoms, 48 k-points): 11 s on 4 vCPUs (AMD EPYC).", "Our DFT code, HSE06 single point (16 atoms, 54 k-points): 50 s on 16 vCPUs (AMD EPYC).", "Our DFT code, r²SCAN single point with band energies (16 atoms, 108 k-points, bands at 4 k-points): 19 s on 4 vCPUs (AMD EPYC).", "Our DFT code, r²SCAN DFPT Γ-point phonons, permittivity and Born charges with their ground state (16 atoms, 96 k-points, further k-points of its own for the field's response): 70 s on 16 vCPUs (AMD EPYC).", "pydefect, finite-size charge corrections, 11 runs: 2 to 3 s each on 4 vCPUs (AMD EPYC), summing to 30 s.", "Its runs, timed or not, include those on the perfect crystal, and any on an element, but not those behind its hull of competing phases."]}}